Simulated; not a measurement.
{"formula": "C20H24CuN18O8", "space_group": "P-1", "property": "vacancy", "of": {"defect": "O vacancy", "site": ["O", "2i", 0.2255, 0.5497, 0.9212], "charge": 0}, "method": {"name": "r²SCAN+rVV10 supercell, relaxed in a fixed cell", "program": "dft", "known_error": "In 25 pure metals the vacancy's energy was 0.3 eV from the measured one on average and up to 1.1 eV off, and O's in twelve oxides 0.8 eV and up to 1.9; no alloy or metallic compound was checked, and of magnetic compounds only two oxides, whose O vacancies were 0.3 and 0.9 eV too high."}, "notes": ["It is in a ferromagnetic supercell of 142 atoms that repeats every 10.2 Å.", "In the compound the chemical potential of O is at most its element's, and wherever it is lower, the vacancy costs less by as much.", "Only the neutral defect was calculated, though in a crystal with a gap a charged one may cost less.", "An element's sites are numbered in the order in which the structure lists them.", "The remaining notes are on the crystal's structure and ground state.", "Without a U, the gap in r²SCAN+rVV10 of a compound with moments on an open d shell can be several times too narrow.", "r²SCAN+rVV10 can choose the wrong magnetic order, or give one to a crystal that really has none."], "caution": "The crystal's structure or ground state is in some doubt; see the notes after the results.", "values": {"formation_energy_with_its_atom_put_in_its_element_eV": 1.48, "the_same_with_no_atom_moved_eV": 1.65, "element_as": "O₂ molecules", "change_of_net_moment_muB": 0.0}, "structure": {"cell": {"a": 7.737, "b": 9.461, "c": 10.692, "alpha": 76.54, "beta": 67.53, "gamma": 71.57}, "sites": [["Cu", "1a", 0, 0, 0], ["C", "2i", 0.1268, 0.5048, 0.6436], ["C", "2i", 0.1617, 0.3778, 0.5845], ["C", "2i", 0.2056, 0.6234, 0.5667], ["C", "2i", 0.2335, 0.8099, 0.1796], ["C", "2i", 0.2769, 0.3685, 0.4485], ["C", "2i", 0.3029, 0.2368, 0.3816], ["C", "2i", 0.3252, 0.613, 0.4312], ["C", "2i", 0.3619, 0.485, 0.3732], ["C", "2i", 0.4014, 0.8426, 0.821], ["C", "2i", 0.4189, 0.7364, 0.3472], ["O", "2i", 0.0637, 0.2399, 0.9252], ["O", "2i", 0.2255, 0.5497, 0.9212], ["O", "2i", 0.3058, 0.4792, 0.1046], ["O", "2i", 0.3774, 0.3184, 0.966], ["N", "2i", 0.1707, 0.9402, 0.1124], ["N", "2i", 0.2108, 0.9651, 0.7072], ["N", "2i", 0.2099, 0.0474, 0.1536], ["N", "2i", 0.2237, 0.9256, 0.8341], ["N", "2i", 0.3027, 0.4497, 0.9976], ["N", "2i", 0.2945, 0.9864, 0.2425], ["N", "2i", 0.3101, 0.838, 0.2606], ["N", "2i", 0.373, 0.9092, 0.6194], ["N", "2i", 0.4943, 0.8323, 0.6886], ["H", "2i", 0.0431, 0.6863, 0.0205], ["H", "2i", 0.0399, 0.5094, 0.7502], ["H", "2i", 0.1021, 0.2845, 0.6453], ["H", "2i", 0.1762, 0.249, 0.9396], ["H", "2i", 0.1782, 0.7226, 0.6127], ["H", "2i", 0.2277, 0.7006, 0.1689], ["H", "2i", 0.2346, 0.2717, 0.3032], ["H", "2i", 0.2421, 0.1494, 0.4555], ["H", "2i", 0.4265, 0.8078, 0.4105], ["H", "2i", 0.4586, 0.4759, 0.2688], ["H", "2i", 0.4662, 0.791, 0.8998], ["H", "2i", 0.4364, 0.3095, 0.7211]], "relaxed_in": "r²SCAN+rVV10", "starting_structure": "a measured one from the Crystallography Open Database"}, "ground_state": {"method": "r²SCAN+rVV10", "program": "dft", "energy_above_hull_meV_per_atom": 383, "magnetic_order": "ferromagnetic", "kind_of_order_is_decided_in_this_method": false}, "notes_on_the_results": {"notes": ["Of the sites that DFT relaxed, the cheapest is O2.", "Relaxing moves the nearest atom, N, by 0.07 Å inwards. The distances that shorten by 0.4 Å or more, to under 3.6 Å, are 1 H–N from 2.48 to 2.02 Å, 1 N–O from 3.38 to 2.98 Å and 1 H–O from 3.64 to 3.19 Å.", "The crystal's gap in r²SCAN+rVV10 is 1.59 eV, and the vacancy leaves 2.0 electrons in it, about 0.5 eV above the valence band.", "A learned potential (PET-OMat) finds the crystal itself ready to distort, which may be its own error, so DFT started from the undistorted crystal. Other minima weren't looked for, and one may be lower. Also relaxed: O3, 0.02 eV higher (its largest move is O's 0.17 Å and its highest filled level lies about 0.5 eV above the valence band); O4, 0.05 eV higher (its largest move is N's 0.34 Å and its highest filled level lies about 0.7 eV above the valence band); O1, 1.89 eV higher (its largest move is H's 0.88 Å and its shortest new contact is H–H at 0.75 Å).", "The remaining notes are on the crystal's structure and ground state.", "Its volume ends 5% smaller than in the measured structure from which it began. The calculation leaves out thermal and zero-point expansion.", "The magnetic order is undecided, since the lowest states are too close to rank with confidence. The spins lie 7.7 Å or more apart and hardly couple, so they would be paramagnetic at all but the lowest temperatures."]}, "run_times": {"this_property": ["Choice of a supercell: 1 s on 16 vCPUs (Intel Xeon).", "The learned potential PET-OMat, relaxations of a supercell with a vacancy (141 atoms, 4 defect positions): 6.3 min on 16 vCPUs (Intel Xeon).", "r²SCAN+rVV10 relaxation in a fixed cell, 5 runs (6 k-points, spin-polarised): from 88 s (142 atoms, 7 steps) to 2.1 min (141 atoms, 13 steps) on 16 vCPUs (AMD EPYC), summing to 9.2 min.", "r²SCAN+rVV10 single point, 7 runs (spin-polarised): from 16 s (71 atoms, 12 k-points) to 1.7 min (141 atoms, 18 k-points) on 16 vCPUs (AMD EPYC), summing to 7.1 min.", "Together these used 6.0 vCPU-hours.", "Its runs, timed or not, include those on the perfect crystal, but not any shared ones behind its element's energy."]}}